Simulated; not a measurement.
{"formula": "La3Pd4", "space_group": "R-3", "property": "a calculation that gave no result", "of": {"calculation": "a metal's optical spectrum", "settings": {"wavelength": 633, "thickness": 10, "windows": true}}, "method": {"name": "a metal's optical spectrum, for the crystal as relaxed in r²SCAN", "program": "dft"}, "structure": {"cell": {"a": 14.001, "c": 5.817}, "sites": [["La", "18f", 0.042, 0.209, 0.2394], ["Pd", "3a", 0, 0, 0], ["Pd", "3b", 0, 0, 0.5], ["Pd", "18f", 0.0523, 0.4441, 0.3863]], "relaxed_in": "r²SCAN", "starting_structure": "a calculated one from the Materials Project"}, "ground_state": {"method": "r²SCAN", "program": "dft", "energy_above_hull_meV_per_atom": 8, "magnetic_order": "none"}, "notes_on_the_results": {"notes": ["It was stopped before it finished."]}, "run_times": {"this_calculation": ["r²SCAN single point with independent-particle optics, unfinished (14 atoms, 200 k-points, 204 empty bands): 5.0 h on 16 vCPUs (AMD EPYC)."]}}